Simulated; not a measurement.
{"formula": "Cu4AuSi", "space_group": "Imma", "property": "plasma frequency and Fermi velocity", "method": {"name": "r²SCAN", "program": "The DFT code and BoltzTraP2 26.3.1", "known_error": "In our tests on 28 metals, its plasma frequencies missed the measured ones by 13% in the median and were mostly too high, most of all in the magnets Fe and FeSn, at 1.7 and 2.6 times the measured."}, "notes": ["BoltzTraP2 interpolated the bands from 12926 irreducible k-points. The sums over the Fermi surface are at 300 K, without spin–orbit coupling. The plasma frequency is Drude's, unscreened. All electrons are taken to have one mean free path λ, which isn't calculated. Correlations that make electrons heavier are left out."], "structure": {"cell": {"a": 4.363, "b": 15.892, "c": 4.433}, "sites": [["Cu", "8h", 0, 0.0784, 0.4695], ["Cu", "8h", 0, 0.155, 0.9656], ["Au", "4e", 0, 0.25, 0.4734], ["Si", "4a", 0, 0, 0]], "relaxed_in": "r²SCAN", "starting_structure": "a calculated one from the Alexandria database"}, "values": {"plasma_frequency_eV": 6.82, "rms_fermi_velocity_1e5_m_per_s": 8.65, "resistivity_times_mean_free_path_1e-16_ohm_m2": 9.58, "lowest_plasma_frequency_eV": 5.87, "highest_plasma_frequency_eV": 7.29, "resistivity_times_mean_free_path_along_best_axis_1e-16_ohm_m2": 8.54, "resistivity_times_mean_free_path_along_worst_axis_1e-16_ohm_m2": 12.6}, "ground_state": {"method": "r²SCAN", "program": "dft", "energy_above_hull_meV_per_atom": 86, "magnetic_order": "none"}, "notes_on_the_results": {"notes": ["The plasma frequency is 7.29 eV along a, 7.22 along c and 5.87 along b, with a root mean square of 6.82. On their own k-mesh, these sums have 0.31 states per eV and atom at the Fermi level.", "The resistivity times λ is 8.54 × 10⁻¹⁶ Ω m² along a, 8.56 along c and 12.6 along b, with a harmonic mean of 9.58."]}, "run_times": {"this_property": ["r²SCAN single point with band energies, 34 runs (12 atoms, 320 k-points): from 7 s (bands at 98 k-points) to 61 s (bands at 760 k-points) on 16 vCPUs, summing to 20 min.", "BoltzTraP2, band interpolation and Boltzmann transport, 4 runs (12 atoms): from 12 s (6 bands, 98 irreducible k-points) to 24 s (6 bands, 1,571 irreducible k-points) on 4 vCPUs (AMD EPYC), summing to 66 s.", "BoltzTraP2, band interpolation and Boltzmann transport, 2 runs (12 atoms): 65 s (6 bands, 4,430 irreducible k-points) and 10 min (7 bands, 12,926 irreducible k-points) on 32 vCPUs (Intel Xeon).", "Together these used 12 vCPU-hours."]}}